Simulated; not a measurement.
{"series": "Loss of NEtMe from M(NMe2)3(NEtMe) as a radical, in the gas", "what_changes": "the central atom, M", "about": "These values are gathered from the members' own records, and the series may have further members that aren't given here. A pair of members is compared in the methods that have both. The methods disagree on it if two put it in opposite orders, each by more than any stated margin, and it's otherwise too close to tell if one is within that margin. Signs are counted likewise. A percentage is null where the mean size is within the margin. Agreement between methods doesn't show that they're right.", "quantities": [{"quantity": "the reaction's enthalpy at 298 K, in kJ/mol", "methods_and_checks": [{"for": ["Zr(NMe2)3(NEtMe)", "Hf(NMe2)3(NEtMe)"], "about": "Single points, in Gaussian bases, on PBE0-D3(BJ) structures, with shared vibrational and spin–orbit terms. CCSD(T) is in a triple-zeta basis, with MP2's correction to quadruple zeta. A member may never have been made. The check that follows covers only the members that are marked as within it. On 30 measured transition metals' bond enthalpies (nearly all to F, Cl or methyl, and none of them to Zr or Hf), ωB97M-V is off by a mean of 18 kJ/mol (4.8%), and passes the marks that were set beforehand."}, {"for": ["Si(NMe2)3(NEtMe)"], "about": "Single points, in Gaussian bases, on PBE0-D3(BJ) structures, with shared vibrational and spin–orbit terms. CCSD(T) is in a triple-zeta basis, with MP2's correction to quadruple zeta. A member may never have been made. The check that follows covers only the members that are marked as within it. On 36 measured main-group bond enthalpies (nearly all to H, halogens or alkyls, and none of them to Ga or In), ωB97M-V is off by a mean of 10 kJ/mol (3.1%), and passes the marks that were set beforehand."}], "members": [{"member": "Zr(NMe2)3(NEtMe)", "ωB97M-V": 370.8, "PBE0-D3(BJ)": 352.5, "r²SCAN-D4": 341.5, "ωB97M(2)": 373.4, "CCSD(T)": 373.6}, {"member": "Hf(NMe2)3(NEtMe)", "ωB97M-V": 397.0, "PBE0-D3(BJ)": 375.3, "r²SCAN-D4": 364.0, "ωB97M(2)": 400.9, "CCSD(T)": 399.3}, {"member": "Si(NMe2)3(NEtMe)", "ωB97M-V": 422.9, "PBE0-D3(BJ)": 390.1, "r²SCAN-D4": 372.3, "ωB97M(2)": 420.5, "CCSD(T)": 418.1}], "agreement": {"margin": 4.0, "all methods": {"on_each_member's_sign": {"agree": 3, "disagree": 0}, "on_each_pair's_order": {"agree": 3, "disagree": 0}}, "PBE0-D3(BJ) against ωB97M-V": {"on_each_member's_sign": {"agree": 3, "disagree": 0}, "on_each_pair's_order": {"agree": 3, "disagree": 0}, "mean_difference": -24.3, "mean_absolute_difference_as_percent_of_the_mean_size": 6.1, "mean_absolute_difference_in_changes_between_members_as_percent_of_their_mean_size": 27.8}, "r²SCAN-D4 against ωB97M-V": {"on_each_member's_sign": {"agree": 3, "disagree": 0}, "on_each_pair's_order": {"agree": 3, "disagree": 0}, "mean_difference": -37.6, "mean_absolute_difference_as_percent_of_the_mean_size": 9.5, "mean_absolute_difference_in_changes_between_members_as_percent_of_their_mean_size": 40.9}, "ωB97M(2) against ωB97M-V": {"on_each_member's_sign": {"agree": 3, "disagree": 0}, "on_each_pair's_order": {"agree": 3, "disagree": 0}, "mean_difference": 1.37, "mean_absolute_difference_as_percent_of_the_mean_size": 0.7, "mean_absolute_difference_in_changes_between_members_as_percent_of_their_mean_size": 12.1}, "CCSD(T) against ωB97M-V": {"on_each_member's_sign": {"agree": 3, "disagree": 0}, "on_each_pair's_order": {"agree": 3, "disagree": 0}, "mean_difference": 0.1, "mean_absolute_difference_as_percent_of_the_mean_size": 0.8, "mean_absolute_difference_in_changes_between_members_as_percent_of_their_mean_size": 14.6}}}, {"quantity": "the length of the bond that breaks, in Å", "methods_and_checks": ["Relaxed in PBE0-D3(BJ), in the DFT code. On 33 measured gas-phase bond lengths, PBE0-D3(BJ) is off by a mean of 0.009 Å (0.5%), and passes the marks that were set beforehand."], "members": [{"member": "Zr(NMe2)3(NEtMe)", "PBE0-D3(BJ)": 2.048}, {"member": "Hf(NMe2)3(NEtMe)", "PBE0-D3(BJ)": 2.034}, {"member": "Si(NMe2)3(NEtMe)", "PBE0-D3(BJ)": 1.72}]}]}